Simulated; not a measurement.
{"film": "amorphous In–Ga–Zn oxide (In:Ga:Zn = 1:1:2)", "defect": "an oxygen vacancy", "method": "Plane-wave PAW DFT in VASP 6.6.1, with the potentials In_d, Ga_d_GW, Zn, O and H, at 450 eV, in a periodic amorphous cell of about 72 metal atoms, made self-consistent at the one k-point (¼, ¼, ¼). Each run begins with a rough one in PBEsol, which in a charged cell gives a BRMIX warning, as it starts from neutral atoms. Every run is a single point at a structure that r²SCAN relaxed in our DFT code, in a cell that a learned potential had quenched. A defect's structure is a minimum from a search about one site. It needn't be the lowest there, nor its charge the stable one. The cell has one defect for about 100 O, and a uniform background cancels any charge. Its O are matched to the perfect film's by the least movement, which also names any vacant site, and a distance from the defect is from the nearest of that site and its H. r²SCAN and LAK are meta-GGAs, and HSE06 is a screened hybrid. A shift is a core electron's binding energy, as XPS sees it, less its element's mean in the perfect cell. An initial-state shift has no hole, and is that of the depth of r²SCAN's 1s level, for the metals too. A shift with the hole comes from the cost in total energy of taking an electron from one atom's O 1s, In 3d, Ga 2p or Zn 2p shell and out of the cell, while the valence electrons relax, without spin, and the atoms and the other core electrons are held. That cost less the 1s level's depth is set against its mean over eight O, or two atoms of that metal, drawn at random from the perfect cell, and the difference is added to the initial-state shift. A defect's cell is aligned with the perfect one on the levels of the half of the atoms that lie furthest from the defect. The atoms described are any hydroxyl's O, the nearest metal to any H on metal and, where electrons are trapped, the nearby metal or pair of metals whose spheres gain most s electrons in r²SCAN. Beside an H, those must also match the metals that hold the electrons in our DFT code. If that leaves no O or no metal, the most changed one is added, which is that within 4 Å whose 1s level the defect moves most, up or down. In, Ga and Zn count as bonded to O within 2.65, 2.35 and 2.5 Å, and to H within 2.45, 2.2 and 2.25, and H to O within 1.3.", "film's_making": "The film is modelled by 8 cubic, periodic and stoichiometric cells of 162 atoms, with no surface and no hydrogen of their own. A learned potential cooled each from a melt, at 30 K/ps from 1,900 to 700 K, at no pressure. Most compositions were cooled more slowly, but those like this one then tend to crystallise. r²SCAN relaxed the cells to zero pressure, though a cube keeps a shear stress of about 1 GPa, and aged them: it put a vacancy (neutral, and +2) or a proton at each O, or a hydride beside each metal atom, relaxed, undid that and relaxed again, and kept any form that was over 0.04 eV lower with no O–O or metal–metal bond. A wider search can still find lower ones. A sputtered or ALD film isn't made so, and its structure may differ.", "known_errors": "An initial-state shift can have the wrong sign beside a defect: in our first 450 or so defects, r²SCAN's hole added 0.4 to 1.0 eV at a hydroxyl, and took 0.3 to 1.0 eV from a metal with trapped electrons, 0.2 ± 0.1 from a hydride's metal and 0.1 ± 0.2 from an O beside a vacancy. Beside a charged defect that was alone, with no free carriers, the shifts would be roughly 0.2 eV higher for each positive charge and lower for each negative one, which can be 100% of them, and that isn't added. The few drawn atoms leave the zero of the shifts with a hole unsure by about 0.04 eV, or 8% of a shift of 0.5 eV. In five defects' cells, a cutoff of 600 eV or four k-points moved r²SCAN's shifts by at most 0.01 eV, or 2% of their mean size. Between gases, such shifts were within about 5% of those of PySCF with all electrons, though each metal had only two or three gases. No larger cell was tried, and no second code has repeated a film.", "lab_check": "Against hydroxyls' measured O 1s shifts in eight crystalline hydroxides and oxyhydroxides, r²SCAN's were 14% (0.16 eV) off on average, mostly too small, which passes our bar of 25%. LAK's and HSE06's were 12% off. In amorphous InGaZnO₄, ZnGa₂O₄ and ZnAl₂O₄, seven separations of O 1s from a metal's line, less the same in that metal's own oxide, were 92% (0.23 eV) off in r²SCAN, which misses that bar, though the sources themselves scatter by 0.1 to 0.3 eV. The shifts of metal–metal bonds in GaSe and InSe had the right sign and were 33% too small, but are too few for a test. No shift at a vacancy or a hydride was checked.", "series": "XPS shifts: oxygen vacancies in amorphous In–Ga–Zn oxide (In:Ga:Zn = 1:1:2)", "cell": {"name": "cell 5, site 118", "atoms_with_no_defect": "In18 Ga18 Zn36 O90", "side_Å": 12.83, "film's_density_g/cm³": 5.67}, "charge": "0", "metals_about_the_vacant_site_in_the_perfect_film": "InGaZn", "atoms_within_4_Å_of_the_defect_or_described_below,_by_their_numbers_in_this_cell,_xyz_in_Å": "the vacant site: 0.00 0.00 0.00; Ga 22: -0.33 1.31 -0.34; In 0: -0.13 -1.48 -0.95; O 145: -1.01 1.60 1.42; Zn 61: -1.63 -0.41 1.67; O 128: 1.13 -2.17 0.62; O 89: -2.03 -1.68 0.24; O 124: -2.26 1.43 -0.93; O 74: 2.29 1.58 1.25; O 111: 0.46 3.05 -0.47; O 149: -0.36 -0.55 3.10; Zn 41: -2.85 -0.45 -1.45; O 122: -1.55 -1.19 -2.58; Zn 47: 1.09 -1.79 2.52; Ga 23: 3.25 1.50 -0.32; O 101: -3.35 0.49 1.74; In 1: -0.34 1.63 3.42; Zn 46: 1.41 3.37 1.21; O 160: 2.83 1.65 -2.14; O 131: -0.05 -3.59 -1.60", "atoms": [{"line": "O 1s of atom 145", "is": "the most changed O within 4 Å", "neighbours_(and_how_many_O_each_metal_has)": "Ga at 1.91 Å (3 O), Zn at 2.11 Å (4 O), In at 2.12 Å (5 O), In at 2.31 Å (6 O)", "from_the_defect_Å": 2.36, "in_the_perfect_film": "Ga at 1.87 Å (4 O), In at 2.09 Å (5 O), In at 2.21 Å (7 O), Zn at 2.44 Å (5 O)", "moved_from_there_Å": 0.51, "initial-state_shift_in_r²SCAN_eV": -0.34, "of_which_the_change_from_the_perfect_film_eV": 0.38, "shift_with_the_hole_eV": {"r²SCAN": -0.62, "LAK": -0.65, "HSE06": -0.64}}, {"line": "Ga 2p of atom 22", "is": "a metal with a share of the trapped electrons", "neighbours": "O at 1.91, 1.91 and 2.02 Å; nearest metal In at 2.86 Å", "from_the_defect_Å": 1.4, "in_the_perfect_film": "O at 1.78, 1.84, 1.87 and 1.93 Å; nearest metal Zn at 2.79 Å", "moved_from_there_Å": 0.47, "s_electrons_gained_in_r²SCAN": 0.1, "initial-state_shift_in_r²SCAN_eV": 0.24, "of_which_the_change_from_the_perfect_film_eV": 0.42, "shift_with_the_hole_eV": {"r²SCAN": -0.46, "LAK": -0.45, "HSE06": -0.51}}, {"line": "In 3d of atom 0", "is": "a metal with a share of the trapped electrons", "neighbours": "O at 2.13, 2.18, 2.22 and 2.25 Å; nearest metal Ga at 2.86 Å", "from_the_defect_Å": 1.76, "in_the_perfect_film": "O at 2.05, 2.09, 2.11, 2.14 and 2.20 Å; nearest metal Zn at 2.95 Å", "moved_from_there_Å": 0.35, "s_electrons_gained_in_r²SCAN": 0.07, "initial-state_shift_in_r²SCAN_eV": 0.38, "of_which_the_change_from_the_perfect_film_eV": 0.43, "shift_with_the_hole_eV": {"r²SCAN": -0.11, "LAK": -0.1, "HSE06": -0.15}}], "other_atoms_within_4_Å": {"columns": "the atom (and its neighbours), its distance from the defect in Å, its initial-state shift in r²SCAN, and the change in that from the perfect film, in eV", "rows": ["Zn 61 (4 O, was 5 O) 2.37 0.26 0.39", "O 128 (InGaZn) 2.53 -0.26 0.07", "O 89 (InGaZn2) 2.65 0.50 0.25", "O 124 (In2GaZn) 2.83 0.16 -0.10", "O 74 (GaZn2) 3.05 -0.20 0.08", "O 111 (Ga2Zn) 3.12 -0.04 -0.21", "O 149 (In2Zn2) 3.17 -0.05 0.05", "Zn 41 (4 O) 3.23 0.15 -0.07", "O 122 (InGaZn) 3.23 -0.46 -0.18", "Zn 47 (4 O) 3.27 -0.46 -0.09", "Ga 23 (4 O) 3.59 -0.33 -0.04", "O 101 (In3Zn) 3.81 -0.10 0.09", "In 1 (5 O) 3.81 0.20 0.10", "Zn 46 (4 O) 3.85 -0.01 0.03", "O 160 (InGaZn) 3.91 -0.31 -0.05", "O 131 (In2Ga) 3.93 -0.17 -0.23"]}, "initial-state_shifts_in_r²SCAN_of_the_cell's_89_O": {"mean_change_from_the_perfect_film_of_the_11_within_4_Å_eV": 0.01, "greatest_eV": {"here": 0.69, "at_the_same_sites_in_the_perfect_film": 0.72}, "number_over_+0.8_eV": {"here": 0, "at_the_same_sites_in_the_perfect_film": 0}}, "mean_seconds_for_one_hole_on_16_vCPUs,_with_the_last_two_starting_from_r²SCAN's_orbitals": {"the start in PBEsol": 242, "r²SCAN": 381, "LAK": 457, "HSE06": 2701}, "run_times": ["r²SCAN ground state, with core levels and field gradients, in VASP, 2 runs (161 to 162 atoms): 554 to 559 s each on 16 vCPUs (AMD EPYC, Intel Xeon).", "single points with a core hole in r²SCAN, then LAK, then HSE06, in VASP, 3 runs (161 atoms): 3,609 to 3,875 s each on 16 vCPUs (AMD EPYC).", "LAK ground state, with core levels and field gradients, in VASP (161 atoms): 831 s on 16 vCPUs (AMD EPYC).", "HSE06 ground state, with core levels and field gradients, in VASP (161 atoms): 3,770 s on 16 vCPUs (AMD EPYC)."]}